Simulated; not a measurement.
{"formula": "Cs2RuI2F4", "space_group": "C2/m", "property": "magnetic ground state among collinear orders", "method": {"name": "r²SCAN+rVV10", "program": "dft", "known_error": "On insulators without a U in our tests, it told rightly whether a magnet has a net moment or is an antiferromagnet in 124 of 135, missed measured ordered moments by 0.4 μB on average, and gave an order to 9 of 22 that really have none. Its competing phases and elements may have used any of our builds. Put on one zero, their energies agreed within 0.13 meV per atom in nine of ten, but about one magnetic run in fifty ended in another state."}, "notes": ["The moments are spins alone, and a site's is that within a sphere whose radius is about 0.4 of its atom's shortest bond. That holds only a third to three quarters of a 4d or 5d ion's spin.", "The values with spin–orbit coupling rest on a further run, with no atom moved and the spins started along c. All the others leave it out.", "Without a U, the gap in r²SCAN+rVV10 of a compound with moments on an open d shell can be several times too narrow.", "The magnetic orders were compared without spin–orbit coupling, which is strong on Ru, and can change which is lowest."], "caution": "Some of these results are doubtful; see the notes after them.", "structure": {"cell": {"a": 11.62, "b": 7.25, "c": 7.734, "beta": 130.35}, "sites": [["Cs", "4i", 0.2602, 0, 0.8301], ["Ru", "2a", 0, 0, 0], ["I", "4i", 0.2965, 0, 0.3712], ["F", "8j", 0.0395, 0.1845, 0.8639]], "relaxed_in": "r²SCAN+rVV10", "starting_structure": "a calculated one from the Alexandria database"}, "values": {"magnetic_order": "ferromagnetic", "kind_of_order_is_decided_in_this_method": false, "net_moment_μB_per_formula_unit": 2.0, "magnetisation_T": 0.094, "site_moments_μB": {"Ru": 1.19, "F": 0.07}, "with_spin_orbit": {"sizes_of_spin_moments_μB": {"Ru": 1.18}, "net_spin_moment_μB_per_formula_unit": 1.98}, "without_it_on_the_same_k_points": {"sizes_of_spin_moments_μB": {"Ru": 1.19}, "net_spin_moment_μB_per_formula_unit": 2.0}, "list_of_orders_from_another_structure_or_filling": [{"order": "spins opposed in half of the Ru–Ru pairs at 6.84 Å and half at 7.37 Å", "energy_meV_per_magnetic_atom": -109}, {"order": "spins opposed in half of the Ru–Ru pairs at 6.84 Å and 3/4 at 7.37 Å", "energy_meV_per_magnetic_atom": -108}, {"order": "spins opposed in half of the Ru–Ru pairs at 6.84 Å and all at 7.37 Å", "energy_meV_per_magnetic_atom": -69}, {"order": "parallel spins", "energy_meV_per_magnetic_atom": 0}, {"order": "spins opposed in all of the Ru–Ru pairs at 6.84 Å and none at 7.37 Å", "energy_meV_per_magnetic_atom": 25}]}, "ground_state": {"method": "r²SCAN+rVV10", "program": "dft", "energy_above_hull_meV_per_atom": 56}, "notes_on_the_results": {"notes": ["By their coarse meshes of k-points, the list's energies can be several meV off.", "The crystal's relaxation began in space group I4/mmm with 9 atoms in the primitive cell, and didn't keep that symmetry.", "The magnetic order is undecided, since an order that lay near or below parallel spins in rougher runs has no final run on this structure. The values are for the lowest that has one.", "This is the lowest state found from eight collinear starts. The list's distances and energies, per Ru, are from rougher runs with fewer k-points, on the structure to which parallel spins first relaxed. With the two compared states relaxed and with the full k-points, the best other state lies 1.1 meV per Ru higher. The list leaves out the state without moments, which lies at +777. In the list, the states at 0 and +25 are metals.", "Parallel spins gain 286 meV per Ru on leaving the crystal's symmetry, under which the electrons share a degenerate level's orbitals equally. That comes from filling some of those orbitals rather than others, together with the distortion, and mostly from the filling if the atoms hardly move.", "Another order, which lay 108 meV per Ru below parallel spins in the rougher runs, has no final run on this state's structure. So their lead may be smaller.", "The list is from before parallel spins gained 286 meV per Ru, so its differences hold much of that gain, and aren't couplings of the spins."]}}